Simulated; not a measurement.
{"formula": "La3Mg2Sb3O14", "space_group": "R-3m", "property": "Mössbauer parameters", "of": {"nucleus": "121Sb"}, "method": {"name": "r²SCAN", "program": "dft", "known_error": "In our tests its isomer shifts missed 16 measured ones by 0.5 mm/s on average, and its quadrupole couplings missed 83 measured ones of various elements, three of them Sb's, by 10% in the median."}, "notes": ["The parameters are for atoms at rest. Velocities are for the γ ray of 37.13 keV. The coupling is eQVzz, for the ground level's tabulated quadrupole moment Q of −543 mb (Stone, IAEA, INDC(NDS)-0833, 2021).", "The isomer shift is against InSb, from the density at the nucleus by a straight line that is fitted to the measured shifts of 16 sites. In our tests that line put InSb itself at +0.47 mm/s, and not at zero. How well it ranks similar crystals hasn't been tested.", "Spin–orbit coupling is left out, which can move the gradients at and beside Sb. In our tests it moved some heavy elements' by next to nothing, and Bi's in Bi₂Se₃ by over half.", "The remaining notes are on the crystal's structure and ground state.", "The gap in r²SCAN is typically 20 to 30% too narrow, by our tests."], "caution": "The crystal's structure or ground state is in some doubt; see the notes after the results.", "structure": {"cell": {"a": 7.497, "c": 17.744}, "sites": [["La", "9d", 0.5, 0, 0.5], ["Mg", "3a", 0, 0, 0], ["Mg", "3b", 0, 0, 0.5], ["Sb", "9e", 0.5, 0, 0], ["O", "6c", 0, 0, 0.111], ["O", "18h", 0.1327, 0.8673, 0.687], ["O", "18h", 0.1422, 0.8578, 0.4413]], "relaxed_in": "r²SCAN", "starting_structure": "a calculated one from the Open Quantum Materials Database"}, "values": {"sites": {"Sb": {"isomer_shift_mm_per_s": 8.04, "quadrupole_coupling_mm_per_s": 6.97, "Vzz_1e21_V_per_m2": -15.9, "asymmetry": 0.07, "Vzz_axis": "towards a neighbouring O"}}}, "ground_state": {"method": "r²SCAN", "program": "dft", "energy_above_hull_meV_per_atom": 7, "magnetic_order": "none"}, "notes_on_the_results": {"notes": ["By Löwdin's projections, Sb's valence shell holds 0.98 s and 1.77 p electrons, of which the p orbital along the axis of Vzz holds 0.60 electrons, and the two across it 0.59 each on average. These counts move charge from anions to cations, so they compare only between sites with like neighbours, and to about 0.03 electron. In our tests an imbalance of under 0.2 electron followed the gradient poorly. In a few test crystals an s electron was worth about −19 mm/s of shift, and a p electron +1.", "The remaining notes are on the crystal's structure and ground state.", "The crystal lies 7 meV per atom above another structure of this formula, one from our own calculations in space group Cm."]}, "run_times": {"this_property": ["r²SCAN single point with electric field gradients (22 atoms, 5×5×5 k-mesh): 15 s on 4 vCPUs (AMD EPYC).", "r²SCAN single point (22 atoms, 5×5×5 k-mesh): 21 s on 4 vCPUs (AMD EPYC).", "Together these used 2.4 vCPU-minutes."]}}